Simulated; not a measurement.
{"formula": "NaTl2PaSe4", "space_group": "P2/m", "property": "electric field gradients and quadrupole couplings", "method": {"name": "r²SCAN+rVV10", "program": "dft", "known_error": "In our tests on 74 crystals, 83 quadrupole couplings of various elements lay typically 10% from the measured ones, and within 25% four times in five, though small ones can be far off."}, "notes": ["The gradients are for atoms at rest. Vzz is the tensor's principal value of largest size. A coupling is the size of eQVzz/h, for the isotope's tabulated quadrupole moment Q (Stone, IAEA, INDC(NDS)-0833, 2021). A site's number counts its element's sites in the structure's order. The gradients are calculated with harder PAW data than usual, which can change the gradients at elements other than Pa by about a tenth.", "Spin–orbit coupling is left out, which can move the gradients at and beside Tl and Pa. In our tests it moved some heavy elements' by next to nothing, and Bi's in Bi₂Se₃ by over half.", "The remaining notes are on the crystal's structure and ground state.", "Few compounds of Pa have been made, so a missing competing phase is likelier than usual.", "Without spin–orbit coupling, a narrow gap in r²SCAN+rVV10 of a compound of Sb, Te, Hg or Tl can be too wide as well as too narrow.", "With spin–orbit coupling a gap in r²SCAN+rVV10 is usually too narrow, so it needn't be nearer the real one than the gap without."], "caution": "Some of these results are doubtful; see the notes after them.", "values": {"sites": {"Na": {"Vzz_1e21_V_per_m2": -0.24, "asymmetry": 0.77, "isotope": "23Na", "quadrupole_coupling_size_MHz": 0.609, "highest_NQR_line_MHz": 0.333}, "Tl1": {"Vzz_1e21_V_per_m2": -5.51, "asymmetry": 0.59}, "Tl2": {"Vzz_1e21_V_per_m2": -5.03, "asymmetry": 0.27}, "Pa": {"Vzz_1e21_V_per_m2": -22.7, "asymmetry": 0.92, "Vzz_axis": "towards a neighbouring Se"}, "Se1": {"Vzz_1e21_V_per_m2": -5.21, "asymmetry": 0.81}, "Se2": {"Vzz_1e21_V_per_m2": 4.31, "asymmetry": 0.55}}}, "structure": {"cell": {"a": 7.142, "b": 4.233, "c": 7.959, "beta": 107.1}, "sites": [["Na", "1a", 0, 0, 0], ["Tl", "1f", 0, 0.5, 0.5], ["Tl", "1g", 0.5, 0, 0.5], ["Pa", "1e", 0.5, 0.5, 0], ["Se", "2m", 0.2798, 0, 0.7954], ["Se", "2n", 0.2644, 0.5, 0.2086]], "relaxed_in": "r²SCAN+rVV10", "starting_structure": "a calculated one from the Alexandria database"}, "ground_state": {"method": "r²SCAN+rVV10", "program": "dft", "energy_above_hull_meV_per_atom": 0, "magnetic_order": "none"}, "notes_on_the_results": {"notes": ["Where the asymmetry is near 1, Vzz's sign and axis say little."]}, "run_times": {"this_property": ["r²SCAN+rVV10 single point with electric field gradients (8 atoms, 168 k-points, 800 eV cutoff): 87 s on 4 vCPUs (Intel Xeon)."]}}